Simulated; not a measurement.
{"formula": "CaMgGeCl6", "space_group": "P4_2nm", "property": "band gap", "method": {"name": "HSE06, without phonons or spin–orbit coupling, but for the values that name the coupling", "program": "dft"}, "notes": ["HSE06's band edges were sought on its k-mesh, at points where the ground state's bands lie at or near their edges, and where its own levels pointed to a narrower gap. So a place that symmetry doesn't fix is usually taken from those bands, and is only rough.", "Coordinates of k are in the reciprocal axes of the conventional cell."], "structure": {"cell": {"a": 6.178, "c": 11.832}, "sites": [["Ca", "2a", 0, 0, 0], ["Mg", "2a", 0, 0, 0.3336], ["Ge", "2a", 0, 0, 0.6671], ["Cl", "4c", 0.1894, 0.1894, 0.492], ["Cl", "4c", 0.1951, 0.1951, 0.1787], ["Cl", "4c", 0.2103, 0.2103, 0.8315]], "relaxed_in": "r²SCAN+rVV10", "starting_structure": "a calculated one from the Alexandria database"}, "values": {"band_gap_eV": 4.75, "gap_type": "indirect", "valence_top_at": "R", "conduction_bottom_at": "near k = (0.25, 0.25, 0.5)", "least_direct_gap_eV": 4.78, "least_direct_gap_at": "near k = (0.25, 0.25, 0.5)", "band_gap_with_spin_orbit_eV": 4.7}, "ground_state": {"method": "r²SCAN+rVV10", "program": "dft", "energy_above_hull_meV_per_atom": 54, "band_gap_eV": 4.1, "magnetic_order": "none"}, "notes_on_the_results": {"notes": ["The gap with spin–orbit coupling is HSE06's, less the 0.05 eV that the coupling takes from the gap in r²SCAN on this structure."], "on_the_method": {"known_error": "In our tests on ten ionic halides to which it gave 4 to 6 eV, HSE06 was 1.1 to 2.6 eV narrower than the measured band gap."}}, "run_times": {"this_property": ["HSE06 single point with band energies (18 atoms, 18 k-points, bands at 6 k-points): 33 s on 16 vCPUs (Intel Xeon).", "r²SCAN single point, 2 runs (18 atoms): 12 s (32 k-points) and 40 s (100 k-points) on 4 vCPUs (Intel Xeon).", "r²SCAN single point with band energies, 3 runs (18 atoms, 32 k-points): from 8 s (bands at 26 k-points) to 12 s (bands at 27 k-points) on 16 vCPUs, summing to 30 s.", "r²SCAN single point with band energies (18 atoms, 32 k-points, bands at 8 k-points): 17 s on 4 vCPUs (Intel Xeon).", "r²SCAN+SOC single point with band energies (18 atoms, 32 k-points, with a search for the band edges over many further k-points): 52 s on 16 vCPUs (AMD EPYC).", "Together these used 35 vCPU-minutes.", "Of these, the runs added for a study of the band edges with spin–orbit coupling (methods run: r²SCAN, r²SCAN+SOC) used 26 vCPU-minutes.", "A calculation may also rest on runs that weren't added for it."]}}